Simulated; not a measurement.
{"formula": "Sr5Zn", "space_group": "C2/m", "property": "Bader charges", "method": {"name": "r²SCAN, with Bader's analysis of the density", "program": "our DFT code", "known_error": "In our tests on over 100 crystals, our DFT code's and VASP's mean charges of an element differed by 0.01 e in the median, and by about 0.3 e at most, in perchlorates, where our DFT code's match a calculation with all the electrons."}, "notes": ["Sites are numbered by element in the order of the structure's list, and are given only where an element's atoms differ by 0.05 e or more.", "A range is over the atoms of one site, which the magnetic order or its distortion makes unlike.", "A Bader charge is not an oxidation state: in a salt it's usually smaller, and in an alloy it also counts how the atoms share the space.", "Our own script averages the atoms' charges, and gives any maximum of the density on a bond between two like atoms of a non-metal or metalloid to those atoms.", "Electrons between the atoms, as in an electride, count as an atom's unless the density has a maximum there.", "The remaining notes are on the crystal's structure and ground state.", "r²SCAN can give a metal moments that are too large, or that the real one lacks, and can choose the wrong order."], "caution": "The crystal's structure or ground state is in some doubt; see the notes after the results.", "values": {"mean_charges_e": {"Sr": 0.43, "Zn": -2.13}, "charges_of_unlike_sites_e": {"Sr1": 0.24, "Sr2": {"from": 0.43, "to": 0.68}, "Sr3": {"from": 0.31, "to": 0.47}}, "mean_basin_volumes_Å3": {"Sr": 45.3, "Zn": 57.4}}, "structure": {"cell": {"a": 14.434, "b": 4.135, "c": 10.365, "beta": 113.29}, "sites": [["Sr", "2a", 0, 0, 0], ["Sr", "4i", 0.3309, 0, 0.2194], ["Sr", "4i", 0.3757, 0, 0.6232], ["Zn", "2c", 0, 0, 0.5]], "relaxed_in": "r²SCAN", "starting_structure": "a calculated one from the Alexandria database"}, "ground_state": {"method": "r²SCAN", "program": "our DFT code", "energy_above_hull_meV_per_atom": null, "magnetic_order": "ferromagnetic"}, "notes_on_the_results": {"notes": ["The remaining notes are on the crystal's structure and ground state.", "A distortion to a lower symmetry shifts atoms by up to 0.03 Å, which is averaged out in the structure that is given."]}, "run_times": {"this_property": ["Our DFT code, r²SCAN single point with Bader charges (6 atoms, 288 k-points, spin-polarised): 4.9 min on 16 vCPUs (Intel Xeon)."]}}